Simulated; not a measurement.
{"formula": "Tl2TeI2Cl4", "space_group": "I4/m", "property": "spin–orbit splittings at the band edges", "method": {"name": "r²SCAN with spin–orbit coupling", "program": "dft", "known_error": "In our tests on 11 semiconductors with no atom heavier than tellurium, r²SCAN's split-off energies were typically 5% under the measured ones (in Carrier and Wei, arXiv:cond-mat/0403409), while its gaps are usually too narrow, and its spin splittings have had only one test against measurement (Sakano et al., arXiv:1205.3005)."}, "notes": ["The bands, and so the gap, were made self-consistent with spin–orbit coupling, with no atom moved.", "The crystal has an inversion, which with time reversal keeps every level twofold, so no band's spins are split.", "Coordinates of k are in the reciprocal axes of the conventional cell.", "The remaining notes are on the crystal's structure and ground state.", "Without spin–orbit coupling, the gap in r²SCAN+rVV10 of a halide of Tl or Pb is typically about 10% too narrow."], "structure": {"cell": {"a": 7.208, "c": 11.088}, "sites": [["Tl", "4d", 0, 0.5, 0.25], ["Te", "2a", 0, 0, 0], ["I", "4e", 0, 0, 0.2657], ["Cl", "8h", 0.1764, 0.3064, 0]], "relaxed_in": "r²SCAN+rVV10", "starting_structure": "a calculated one, made by putting other elements into a structure from the Materials Project or the Crystallography Open Database and relaxing it with the learned potential PET-OMat"}, "values": {"r²SCAN_gap_without_the_coupling_eV": 1.99, "r²SCAN_gap_with_the_coupling_eV": 1.9, "valence_top_at": "zone-boundary point k = (0, 0, 1)", "conduction_bottom_at": "zone-boundary point k = (0.5, 0, 0.5)", "valence_spin_splitting_meV": 0, "valence_spin_splitting_coefficient_α_eV_Å": 0, "conduction_spin_splitting_meV": 0, "conduction_spin_splitting_coefficient_α_eV_Å": 0}, "ground_state": {"method": "r²SCAN+rVV10", "program": "dft", "energy_above_hull_meV_per_atom": 8, "magnetic_order": "none"}, "notes_on_the_results": {"notes": ["Without the coupling, neither edge is a threefold level that lies clear of the other bands, so no split-off energy is given."]}, "run_times": {"this_property": ["r²SCAN single point, 2 runs (9 atoms): 7 s (32 k-points) and 10 s (5×5×5 k-mesh) on 4 vCPUs (AMD EPYC).", "r²SCAN single point with band energies, 2 runs (9 atoms, 32 k-points): 8 s (bands at 55 k-points) and 13 s (bands at 29 k-points) on 4 vCPUs (AMD EPYC).", "r²SCAN+SOC single point with band energies (9 atoms, 32 k-points, with a search for the band edges over many further k-points): 7 s on 16 vCPUs (AMD EPYC).", "Together these used 4.4 vCPU-minutes."]}}